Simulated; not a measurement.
{"material": "Pbca HfO₂(010) on I4/mmm WSi₂(001)", "what": "A dielectric film's permittivity, and the inverse capacitance of its ideal interface, calculated in r²SCAN+rVV10", "check_against_measurements": "The interface capacitance from this method failed its check against measurements, so it is only an ideal, abrupt interface's and shouldn't be taken for a real device's. On six measured capacitors it did worse than guessing, being about 60 m²/F too low for two of amorphous Al₂O₃, for which sapphire stood in, and from 7 too low to 9 too high for the others. The permittivities were far better than guessing, but also missed the bars that were set beforehand: the static one through a few crystals with soft modes, and the electronic one narrowly.", "cell": {"method": "Both lattices are from r²SCAN+rVV10 in VASP, and the electrode is strained to fit the film. This is the pair's smallest fit, whose faces needn't be those that would grow. The learned potential PET-MAD, with D3's dispersion, relaxed 32 placings and chose the endings and how the two lie. r²SCAN+rVV10 in our DFT code then relaxed the stack to 0.01 eV/Å, within any symmetry that it nearly had, and with the electrode's last 3 Å held where that potential left it. The DFT runs have no spin. It wasn't searched for unstable modes, and nothing tests whether the two would react.", "film": {"bulk_lattice_lengths_A": [5.037, 9.968, 5.214], "atoms": 144, "thickness_between_outer_atoms_A": 29.4, "plane_at_the_interface_before_relaxing": "4 O"}, "electrode": {"bulk_lattice_lengths_A": [3.204, 3.204, 7.795], "atoms": 45, "thickness_between_outer_atoms_A": 10.4, "plane_at_the_interface_before_relaxing": "5 Si", "strain_in_the_plane": "+2.9% and −0.6%"}, "shortest_distance_across": "1.70 Å, from the electrode's Si to the film's O"}, "definitions": "The permittivity is along the film's normal. For a film of thickness t, 1/C per area is t/(ε ε₀) plus this one interface's inverse capacitance, and a capacitor's other interface adds its own. t counts from where the film would begin if all its atoms had the density of its middle, and each Å by which that plane is moved into the film adds 11.29/ε m²/F. A negative value only means that the film acts thinner than t. The added oxide thickness is the same quantity in Å of SiO₂. The electrode's imperfect screening is included. A small part of that, the Fermi level's rise within its bands, was worked out from its levels outside the program. Here t counts from 1.11 Å above the electrode's highest atom. Our DFT code's own output counts t from the input's dielectric_boundary, midway between the two sides, and lacks that small part, so it prints another value.", "with_relaxed_ions": {"method": "r²SCAN+rVV10, on 4×4 k-points with 0.15 eV of Gaussian smearing. A charged sheet over the film draws in 3×10¹² holes per cm², and the values come from a straight line through the potential's change in the film. The ions relax in its field, at 0 K, with the film free along its normal and in shear but clamped in its plane. Constant forces cancel those that the first relaxation left. Electrons were tried first, with frozen ions, and gave no value.", "program": "Our DFT code (PAW, 500 eV)", "known_error": "The permittivity was a median of 4% from measurements at room temperature, on 39 crystals, but four of the five measured above 30 came out 18 to 110% too high. The inverse capacitance failed its check, and in trials on about 40 stacks a thicker film, a tighter relaxation or an electrode's finer k-mesh moved it by up to 0.8 m²/F, but for one that then fell into another structure.", "errors_from_the_lines_bend_and_any_leak_alone": {"permittivity": 0.03, "inverse_capacitance_m2_per_F": 0.01}, "static_permittivity": 22.6, "inverse_interface_capacitance_m2_per_F": 0.3, "added_oxide_thickness_A": 0.1}, "with_frozen_ions": {"method": "r²SCAN+rVV10, on 4×4 k-points with 0.15 eV of Gaussian smearing. A charged sheet over the film draws in 3×10¹² holes per cm², and the values come from a straight line through the potential's change in the film. The ions are frozen. Electrons were tried first, with frozen ions, and gave no value.", "program": "Our DFT code (PAW, 500 eV)", "known_error": "The permittivity was 5% too high on average, against 36 measured crystals. This inverse capacitance wasn't compared with measurements. A k-mesh twice as fine moved it by up to 0.3 m²/F on ten electrodes. VASP repeated it within 0.5 on five of the six stacks that had a value in both codes.", "errors_from_the_lines_bend_and_any_leak_alone": {"permittivity": 0.004, "inverse_capacitance_m2_per_F": 0.03}, "electronic_permittivity": 4.88, "inverse_interface_capacitance_m2_per_F": -0.8, "added_oxide_thickness_A": -0.3}, "bulk_crystal": {"method": "The dielectric response of the film's bulk crystal in r²SCAN+rVV10, along the film's normal, at 0 K and in a fixed cell", "program": "our DFT code", "known_error": "Against measurements, the electronic value was 5% too high on average (41 crystals). The static one was a median of 5% off (43), but up to 60% too high where a mode is soft, and over three times too high in rutile.", "pressure_at_this_lattice_GPa": 1.1, "static_permittivity": 22.4, "electronic_permittivity": 4.88}, "structure": {"about": "As relaxed above. The first 144 atoms are the film's.", "cell_in_the_plane_A": [[5.037, 5.214], [-5.037, 5.214]], "symbols": "O O Hf Hf O O O O Hf Hf O O O O Hf Hf O O O O Hf Hf O O O O Hf Hf O O O O Hf Hf O O O O Hf Hf O O O O Hf Hf O O O O Hf Hf O O O O Hf Hf O O O O Hf Hf O O O O Hf Hf O O O O Hf Hf O O O O Hf Hf O O O O Hf Hf O O O O Hf Hf O O O O Hf Hf O O O O Hf Hf O O O O Hf Hf O O O O Hf Hf O O O O Hf Hf O O O O Hf Hf O O O O Hf Hf O O O O Hf Hf O O Si W Si Si W Si Si W Si Si W Si Si W Si Si W Si Si W Si Si W Si Si W Si Si W Si Si W Si Si W Si Si W Si Si W Si Si W Si", "positions_A": "-0.40 9.68 47.11; 2.12 3.43 47.11; -1.26 8.19 46.13; 1.26 4.91 46.13; -2.47 6.44 45.31; 0.05 1.45 45.31; 2.64 3.96 44.70; 0.12 9.15 44.70; 1.35 2.41 43.87; -1.17 5.48 43.87; 0.72 0.69 42.93; -1.80 7.20 42.93; 3.26 4.61 42.11; 0.74 3.28 42.11; -1.15 8.05 41.18; 1.37 5.06 41.18; 0.07 6.49 40.26; -2.45 6.61 40.26; 0.09 4.00 39.79; 2.61 3.89 39.79; 1.31 2.46 38.87; -1.20 5.43 38.87; -3.09 5.89 37.94; -0.58 7.21 37.94; 4.46 4.60 37.12; 1.94 3.29 37.12; -1.21 8.04 36.18; 1.31 5.07 36.18; -2.43 6.49 35.26; 0.09 1.40 35.26; 2.58 4.00 34.80; 0.07 9.10 34.80; 1.36 2.46 33.88; -1.16 5.43 33.88; -4.30 5.90 32.94; -1.78 7.21 32.94; 3.25 4.60 32.12; 0.73 3.29 32.12; -1.16 8.04 31.19; 1.36 5.07 31.19; 0.06 6.49 30.26; -2.45 6.61 30.27; 0.09 4.01 29.80; 2.61 3.89 29.80; 1.31 2.46 28.88; -1.21 5.43 28.88; -3.10 5.90 27.94; -0.58 7.21 27.94; 4.46 4.60 27.13; 1.94 3.29 27.13; -1.21 8.04 26.19; 1.31 5.07 26.19; -2.43 6.49 25.27; 0.08 1.40 25.27; 2.58 4.01 24.80; 0.06 9.10 24.80; 1.35 2.46 23.90; -1.16 5.43 23.90; 0.72 0.70 22.94; -1.80 7.20 22.94; 3.24 4.58 22.10; 0.71 3.30 22.15; -1.15 8.00 21.19; 1.33 5.04 21.18; 0.13 6.55 20.21; -2.42 6.55 20.25; 0.09 4.02 19.79; 2.60 3.81 19.77; 1.31 2.36 18.77; -1.16 5.52 18.75; -2.51 6.49 17.67; -0.22 7.28 17.87; -0.40 4.46 47.11; -2.92 3.43 47.11; -1.26 2.98 46.13; -3.77 4.91 46.13; 2.57 6.44 45.31; 0.05 6.66 45.31; -2.40 3.96 44.70; 0.12 3.93 44.70; 1.35 7.63 43.87; 3.87 5.48 43.87; 0.72 5.90 42.93; -1.80 1.99 42.93; -1.78 4.61 42.11; 0.74 8.49 42.11; -1.15 2.83 41.18; -3.67 5.06 41.18; 0.07 1.27 40.26; 2.59 6.61 40.26; 0.09 9.22 39.79; -2.43 3.89 39.79; 1.31 7.67 38.87; 3.83 5.43 38.87; 1.94 5.89 37.94; -0.58 1.99 37.94; -0.58 4.60 37.12; 1.94 8.50 37.12; -1.21 2.82 36.18; -3.72 5.07 36.18; 2.61 6.49 35.26; 0.09 6.61 35.26; -2.45 4.00 34.80; 0.07 3.88 34.80; 1.36 7.67 33.88; 3.88 5.43 33.88; 0.73 5.90 32.94; -1.78 1.99 32.94; -1.79 4.60 32.12; 0.73 8.50 32.12; -1.16 2.82 31.19; -3.67 5.07 31.19; 0.06 1.28 30.27; 2.58 6.61 30.27; 0.09 9.22 29.80; -2.43 3.88 29.80; 1.31 7.67 28.88; 3.83 5.43 28.88; 1.94 5.90 27.94; -0.58 1.99 27.94; -0.58 4.60 27.13; 1.94 8.50 27.13; -1.21 2.82 26.19; -3.73 5.07 26.19; 2.61 6.49 25.26; 0.09 6.61 25.26; -2.46 4.01 24.81; 0.06 3.89 24.81; 1.37 7.68 23.87; 3.87 5.43 23.86; 0.71 5.91 22.92; -1.78 1.99 22.94; -1.80 4.61 22.15; 0.74 8.51 22.14; -1.14 2.87 21.19; -3.66 5.10 21.20; 0.05 1.35 20.24; 2.60 6.58 20.30; 0.10 9.23 19.86; -2.41 3.96 19.79; 1.40 7.76 18.95; 3.77 5.37 19.01; 2.50 6.47 17.82; 0.20 0.72 17.82; -1.52 4.44 6.00; -2.53 6.53 7.25; -1.52 4.44 8.50; -2.53 6.53 9.80; -1.52 4.45 11.10; -2.53 6.53 12.40; -1.54 4.45 13.75; -2.53 6.53 14.98; -1.36 4.11 16.42; 1.50 3.40 6.00; 0.49 5.48 7.25; 1.50 3.40 8.50; 0.49 5.48 9.80; 1.50 3.39 11.10; 0.49 5.47 12.38; 1.52 3.38 13.74; 0.46 5.52 14.93; 1.36 3.69 16.40; 2.51 6.53 6.00; 1.50 8.61 7.25; 2.51 6.53 8.50; 1.50 8.61 9.80; 2.51 6.53 11.09; 1.51 8.61 12.40; 2.51 6.53 13.66; 1.53 8.65 15.02; 2.51 6.51 16.11; -4.54 5.48 6.00; -0.52 2.36 7.25; -4.54 5.48 8.50; -0.51 2.36 9.80; -4.54 5.48 11.10; -0.51 2.37 12.38; -4.53 5.44 13.68; -0.48 2.32 14.91; -4.58 5.47 16.19; -0.51 7.57 6.00; 3.51 4.44 7.25; -0.51 7.57 8.50; 3.52 4.44 9.80; -0.51 7.57 11.10; 3.51 4.44 12.39; -0.52 7.61 13.68; 3.50 4.40 14.99; -0.47 7.61 16.21"}, "run_times": ["structure search with the learned potential PET-MAD and D3 (189 atoms): 309 s on 16 vCPUs (AMD EPYC).", "r²SCAN+rVV10 relaxation of the stack in our DFT code (189 atoms): 1,434 s on 32 vCPUs (AMD EPYC).", "r²SCAN+rVV10 gating of the stack with frozen ions in our DFT code, 2 runs (189 atoms): 1,127 to 1,162 s each on 32 vCPUs (AMD EPYC).", "r²SCAN+rVV10 gating of the stack with relaxed ions in our DFT code (189 atoms): 3,986 s on 60 vCPUs (AMD EPYC).", "r²SCAN+rVV10 dielectric response of the bulk crystal in our DFT code (24 atoms): 160 s on 16 vCPUs (AMD EPYC)."]}